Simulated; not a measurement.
{"material": "monolayer HfSe₂ on CoSi₂(110)", "family": "contacts to monolayer semiconductors", "design": {"channel": "HfSe2", "contact": "CoSi2", "face": "(110)"}, "system": "monolayer HfSe₂ on CoSi₂(110)", "channel": "HfSe₂", "contact": "CoSi₂", "contact_structure": "fluorite", "contact_face": "(110)", "method": "One unstrained sheet on a slab of the contact, relaxed in r²SCAN+rVV10 by our DFT code, with 0.1 eV of Gaussian smearing, from a structure that the learned potential PET-MAD had chosen and relaxed. The free sheet's HSE06 band edges, with spin–orbit shifts from r²SCAN in VASP, are placed by the electrostatic potential at the sheet's innermost atoms. The values are the cells' weighted mean.", "check_against_measurements": {"summary": "Against published spectra of 18 monolayers on clean conductors (such as those of Bruix et al.), hole barriers were 0.20 eV off (root mean square, and 0.64 at worst), and the change from one channel to another 0.13 eV off, while three monolayer transistors' electron barriers (Xing et al. and Liu et al.) were 0.16 to 0.63 eV under the calculated ones. The change from one contact to another is much less sure: in those spectra it was 0.23 eV off, no better than predicting no change (0.20), and in devices, mostly of thicker flakes that were calculated as one sheet, it was 0.34 eV off against 0.42, a gain that rests on one laboratory's series, with only 5 of 14 large calculated changes measured at half their size or more. One more measured contact gave no result, as its relaxation didn't settle. A later comparison, with one spectrum each of MoSSe, WSSe, PtTe₂, phosphorene, arsenene and PbI₂ (such as that of Sakano et al.), was worse: their hole barriers were 0.38 eV off (0.73 for phosphorene), and a change of channel 0.41 eV, against 0.73 for predicting none. Beyond those, only the dichalcogenides of Mo and W, PtSe₂, InSe and GaSe were compared. The other properties, the metallic compounds and most of the other contacts weren't.", "properties": {"electron barrier": {"bar": "missed, with an error of 0.23 eV in a change of contact in spectra, against 0.20 for predicting no change, though it met the bar in devices and, over all the spectra, for a change of channel", "least_change_taken_as_resolved": "0.45 eV"}, "hole barrier": {"bar": "missed, with an error of 0.23 eV in a change of contact in spectra, against 0.20 for predicting no change, though it met the bar in devices and, over all the spectra, for a change of channel", "least_change_taken_as_resolved": "0.45 eV"}}, "failed": {"a barrier's change between two contacts, against spectra": "an error in a change of 0.23 eV, against a bar of 0.40 and 0.20 for predicting no change, though it beat that against devices"}}, "limits": "This is an ideal, clean and static contact to an undoped sheet, unlike a metal that is evaporated straight onto one. The free sheet's edges are moved rigidly, which leaves out the contact's screening of the gap and the mixing of their states. Barriers read from transistors can be far lower. Only pure Fe, Co and Ni have spin, and no charge density wave is looked for, though a contact's free top layer can relax into one. The sheet can shift one thin slab's work function by up to about 0.3 eV.", "caution": "Some of these results are doubtful; see the notes after them.", "definitions": "The electron barrier is the sheet's conduction edge less the Fermi level, and the hole barrier the Fermi level less its valence edge. The spacing is between the two facing planes of atoms. The work of separation parts the two without letting either relax.", "free_sheet": {"structure": "1T", "lattice_A": [3.754, 3.754], "ionisation_energy_eV": 5.908, "electron_affinity_eV": 4.772}, "values": {"electron_barrier_eV": 0.313, "hole_barrier_eV": 0.823, "work_function_of_slab_underside_eV": 5.06, "vacuum_level_change_on_adding_sheet_eV": -0.132, "rigid_work_of_separation_J_per_m2": 0.553, "spacing_between_outer_planes_A": 2.659}, "cells": [{"contact_thickness": "5 planes", "contact_strains": [0.0005, -0.0197], "area_A2": 97.66, "weight": 0.5, "values": {"electron_barrier_eV": 0.316, "hole_barrier_eV": 0.82, "work_function_of_slab_underside_eV": 5.065, "vacuum_level_change_on_adding_sheet_eV": -0.155, "rigid_work_of_separation_J_per_m2": 0.56, "spacing_between_outer_planes_A": 2.621}, "largest_force_eV_per_A": 0.027, "structure_from_learned_potential": {"cell_A": [[3.754, 0.0, 0.0], [-0.0, 26.012, 0.0], [0.0, 0.0, 27.505]], "symbols": ["Hf", "Se", "Se", "Hf", "Se", "Se", "Hf", "Se", "Se", "Hf", "Se", "Se", "Hf", "Se", "Se", "Hf", "Se", "Se", "Hf", "Se", "Se", "Hf", "Se", "Se", "Si", "Si", "Si", "Si", "Si", "Co", "Co", "Co", "Co", "Co", "Si", "Si", "Si", "Si", "Si", "Si", "Si", "Si", "Si", "Si", "Co", "Co", "Co", "Co", "Co", "Si", "Si", "Si", "Si", "Si", "Si", "Si", "Si", "Si", "Si", "Co", "Co", "Co", "Co", "Co", "Si", "Si", "Si", "Si", "Si", "Si", "Si", "Si", "Si", "Si", "Co", "Co", "Co", "Co", "Co", "Si", "Si", "Si", "Si", "Si", "Si", "Si", "Si", "Si", "Si", "Co", "Co", "Co", "Co", "Co", "Si", "Si", "Si", "Si", "Si"], "positions_A": [[3.001, 24.499, 18.772], [2.721, 26.782, 20.14], [4.878, 25.541, 17.113], [4.572, 27.84, 18.601], [4.45, 29.908, 20.272], [6.317, 29.055, 17.05], [2.543, 31.126, 18.824], [2.529, 33.226, 20.427], [4.413, 32.215, 17.277], [4.388, 34.323, 18.884], [4.525, 36.462, 20.448], [6.252, 35.411, 17.261], [2.655, 37.574, 18.918], [2.81, 39.718, 20.505], [4.588, 38.661, 17.366], [4.707, 40.807, 18.965], [4.887, 43.039, 20.41], [6.618, 41.85, 17.356], [3.038, 44.058, 18.83], [3.058, 46.213, 20.405], [4.994, 45.18, 17.212], [4.946, 47.318, 18.88], [4.873, 49.523, 20.372], [6.808, 48.333, 17.276], [-0.065, 20.772, 14.478], [0.023, 15.595, 14.49], [0.067, 10.406, 14.482], [0.062, 5.155, 14.488], [-0.083, 0.023, 14.481], [1.951, 9.117, 14.689], [1.958, 3.853, 14.651], [1.792, 24.754, 14.657], [1.799, 19.485, 14.681], [1.885, 14.308, 14.571], [-0.006, 13.022, 14.502], [0.059, 7.834, 14.483], [0.079, 2.578, 14.475], [-0.057, 23.454, 14.493], [-0.067, 18.198, 14.483], [1.877, 23.411, 12.702], [1.877, 18.208, 12.702], [1.877, 13.006, 12.702], [1.877, 7.804, 12.702], [1.877, 2.601, 12.702], [0.0, 11.705, 12.662], [0.0, 6.503, 12.662], [0.0, 1.301, 12.662], [0.0, 22.11, 12.662], [0.0, 16.908, 12.662], [1.877, 15.607, 12.702], [1.877, 10.405, 12.702], [1.877, 5.202, 12.702], [1.877, 0.0, 12.702], [1.877, 20.809, 12.702], [0.0, 0.0, 10.78], [0.0, 20.809, 10.78], [0.0, 15.607, 10.78], [0.0, 10.405, 10.78], [0.0, 5.202, 10.78], [1.877, 14.306, 10.789], [1.877, 9.104, 10.789], [1.877, 3.902, 10.789], [1.877, 24.711, 10.789], [1.877, 19.509, 10.789], [0.0, 18.208, 10.78], [0.0, 13.006, 10.78], [0.0, 7.804, 10.78], [0.0, 2.601, 10.78], [0.0, 23.411, 10.78], [1.877, 2.601, 8.862], [1.877, 23.411, 8.862], [1.877, 18.208, 8.862], [1.877, 13.006, 8.862], [1.877, 7.804, 8.862], [0.0, 16.908, 8.916], [0.0, 11.705, 8.916], [0.0, 6.503, 8.916], [0.0, 1.301, 8.916], [0.0, 22.11, 8.916], [1.877, 20.809, 8.862], [1.877, 15.607, 8.862], [1.877, 10.405, 8.862], [1.877, 5.202, 8.862], [1.877, 0.0, 8.862], [0.0, 5.202, 7.04], [0.0, 0.0, 7.04], [0.0, 20.809, 7.04], [0.0, 15.607, 7.04], [0.0, 10.405, 7.04], [1.877, 19.509, 7.0], [1.877, 14.306, 7.0], [1.877, 9.104, 7.0], [1.877, 3.902, 7.0], [1.877, 24.711, 7.0], [0.0, 23.411, 7.04], [0.0, 18.208, 7.04], [0.0, 13.006, 7.04], [0.0, 7.804, 7.04], [0.0, 2.601, 7.04]]}, "structure_after_dft": {"cell_A": [[3.754, 0.0, 0.0], [-0.0, 26.012, 0.0], [0.0, 0.0, 27.505]], "symbols": ["Hf", "Se", "Se", "Hf", "Se", "Se", "Hf", "Se", "Se", "Hf", "Se", "Se", "Hf", "Se", "Se", "Hf", "Se", "Se", "Hf", "Se", "Se", "Hf", "Se", "Se", "Si", "Si", "Si", "Si", "Si", "Co", "Co", "Co", "Co", "Co", "Si", "Si", "Si", "Si", "Si", "Si", "Si", "Si", "Si", "Si", "Co", "Co", "Co", "Co", "Co", "Si", "Si", "Si", "Si", "Si", "Si", "Si", "Si", "Si", "Si", "Co", "Co", "Co", "Co", "Co", "Si", "Si", "Si", "Si", "Si", "Si", "Si", "Si", "Si", "Si", "Co", "Co", "Co", "Co", "Co", "Si", "Si", "Si", "Si", "Si", "Si", "Si", "Si", "Si", "Si", "Co", "Co", "Co", "Co", "Co", "Si", "Si", "Si", "Si", "Si"], "positions_A": [[3.096, 24.514, 18.771], [2.695, 26.797, 20.049], [4.954, 25.466, 17.06], [4.537, 27.814, 18.463], [4.408, 29.894, 20.144], [6.29, 29.046, 16.953], [2.522, 31.117, 18.725], [2.472, 33.196, 20.343], [4.38, 32.248, 17.185], [4.316, 34.357, 18.844], [4.503, 36.461, 20.402], [6.199, 35.401, 17.216], [2.619, 37.6, 18.868], [2.83, 39.731, 20.452], [4.564, 38.659, 17.311], [4.698, 40.8, 18.899], [4.944, 43.022, 20.368], [6.638, 41.874, 17.293], [3.09, 44.055, 18.807], [3.121, 46.217, 20.356], [5.042, 45.179, 17.186], [5.011, 47.329, 18.834], [4.937, 49.51, 20.346], [6.87, 48.356, 17.234], [-0.046, 20.776, 14.488], [0.018, 15.568, 14.513], [0.045, 10.447, 14.508], [0.057, 5.127, 14.491], [-0.076, 0.054, 14.518], [1.93, 9.131, 14.712], [1.944, 3.845, 14.654], [1.804, 24.764, 14.678], [1.822, 19.479, 14.71], [1.887, 14.304, 14.568], [-0.009, 12.995, 14.558], [0.04, 7.856, 14.478], [0.075, 2.538, 14.511], [-0.054, 23.467, 14.512], [-0.046, 18.191, 14.48], [1.877, 23.411, 12.714], [1.877, 18.208, 12.714], [1.877, 13.006, 12.714], [1.877, 7.804, 12.714], [1.877, 2.601, 12.714], [0.0, 11.705, 12.679], [0.0, 6.503, 12.679], [0.0, 1.301, 12.679], [0.0, 22.11, 12.679], [0.0, 16.908, 12.679], [1.877, 15.607, 12.714], [1.877, 10.405, 12.714], [1.877, 5.202, 12.714], [1.877, 0.0, 12.714], [1.877, 20.809, 12.714], [0.0, 0.0, 10.8], [0.0, 20.809, 10.8], [0.0, 15.607, 10.8], [0.0, 10.405, 10.8], [0.0, 5.202, 10.8], [1.877, 14.306, 10.81], [1.877, 9.104, 10.81], [1.877, 3.902, 10.81], [1.877, 24.711, 10.81], [1.877, 19.509, 10.81], [0.0, 18.208, 10.8], [0.0, 13.006, 10.8], [0.0, 7.804, 10.8], [0.0, 2.601, 10.8], [0.0, 23.411, 10.8], [1.877, 2.601, 8.894], [1.877, 23.411, 8.894], [1.877, 18.208, 8.894], [1.877, 13.006, 8.894], [1.877, 7.804, 8.894], [0.0, 16.908, 8.936], [0.0, 11.705, 8.936], [0.0, 6.503, 8.936], [0.0, 1.301, 8.936], [0.0, 22.11, 8.936], [1.877, 20.809, 8.894], [1.877, 15.607, 8.894], [1.877, 10.405, 8.894], [1.877, 5.202, 8.894], [1.877, 0.0, 8.894], [0.0, 5.202, 7.065], [0.0, 0.0, 7.065], [0.0, 20.809, 7.065], [0.0, 15.607, 7.065], [0.0, 10.405, 7.065], [1.877, 19.509, 7.011], [1.877, 14.306, 7.011], [1.877, 9.104, 7.011], [1.877, 3.902, 7.011], [1.877, 24.711, 7.011], [0.0, 23.411, 7.065], [0.0, 18.208, 7.065], [0.0, 13.006, 7.065], [0.0, 7.804, 7.065], [0.0, 2.601, 7.065]]}}, {"contact_thickness": "6 planes", "contact_strains": [0.0005, -0.0197], "area_A2": 97.66, "weight": 0.5, "values": {"electron_barrier_eV": 0.31, "hole_barrier_eV": 0.827, "work_function_of_slab_underside_eV": 5.055, "vacuum_level_change_on_adding_sheet_eV": -0.108, "rigid_work_of_separation_J_per_m2": 0.546, "spacing_between_outer_planes_A": 2.697}, "largest_force_eV_per_A": 0.02, "structure_from_learned_potential": {"cell_A": [[3.754, 0.0, 0.0], [-0.0, 26.012, 0.0], [0.0, 0.0, 29.454]], "symbols": ["Hf", "Se", "Se", "Hf", "Se", "Se", "Hf", "Se", "Se", "Hf", "Se", "Se", "Hf", "Se", "Se", "Hf", "Se", "Se", "Hf", "Se", "Se", "Hf", "Se", "Se", "Si", "Si", "Si", "Si", "Si", "Co", "Co", "Co", "Co", "Co", "Si", "Si", "Si", "Si", "Si", "Si", "Si", "Si", "Si", "Si", "Co", "Co", "Co", "Co", "Co", "Si", "Si", "Si", "Si", "Si", "Si", "Si", "Si", "Si", "Si", "Co", "Co", "Co", "Co", "Co", "Si", "Si", "Si", "Si", "Si", "Si", "Si", "Si", "Si", "Si", "Co", "Co", "Co", "Co", "Co", "Si", "Si", "Si", "Si", "Si", "Si", "Si", "Si", "Si", "Si", "Co", "Co", "Co", "Co", "Co", "Si", "Si", "Si", "Si", "Si", "Co", "Co", "Co", "Co", "Co", "Si", "Si", "Si", "Si", "Si", "Si", "Si", "Si", "Si", "Si"], "positions_A": [[2.583, 10.199, 20.793], [2.544, 12.31, 22.383], [4.452, 11.287, 19.248], [4.4, 13.401, 20.835], [4.504, 15.533, 22.414], [6.252, 14.492, 19.212], [2.631, 16.643, 20.882], [2.765, 18.802, 22.454], [4.555, 17.71, 19.327], [4.656, 19.864, 20.896], [4.858, 22.127, 22.3], [6.562, 20.888, 19.272], [3.006, 23.13, 20.713], [3.048, 25.282, 22.3], [4.978, 24.271, 19.106], [4.94, 26.406, 20.788], [4.892, 28.598, 22.294], [6.806, 27.429, 19.194], [3.022, 29.598, 20.699], [2.762, 31.862, 22.092], [4.906, 30.65, 19.046], [4.615, 32.934, 20.557], [4.489, 34.993, 22.241], [6.37, 34.146, 19.019], [0.035, 20.831, 16.405], [0.056, 15.625, 16.4], [0.046, 10.38, 16.403], [-0.077, 5.243, 16.397], [-0.06, -0.029, 16.388], [1.946, 9.057, 16.561], [1.794, 3.941, 16.586], [1.8, 24.684, 16.596], [1.9, 19.523, 16.507], [1.943, 14.314, 16.614], [0.052, 13.014, 16.398], [0.068, 7.766, 16.388], [-0.054, 2.631, 16.399], [-0.064, 23.373, 16.4], [0.006, 18.213, 16.418], [1.877, 23.411, 14.631], [1.877, 18.208, 14.631], [1.877, 13.006, 14.631], [1.877, 7.804, 14.631], [1.877, 2.601, 14.631], [0.0, 11.705, 14.541], [0.0, 6.503, 14.541], [0.0, 1.301, 14.541], [0.0, 22.11, 14.541], [0.0, 16.908, 14.541], [1.877, 15.607, 14.631], [1.877, 10.405, 14.631], [1.877, 5.202, 14.631], [1.877, 0.0, 14.631], [1.877, 20.809, 14.631], [0.0, 0.0, 12.658], [0.0, 20.809, 12.658], [0.0, 15.607, 12.658], [0.0, 10.405, 12.658], [0.0, 5.202, 12.658], [1.877, 14.306, 12.741], [1.877, 9.104, 12.741], [1.877, 3.902, 12.741], [1.877, 24.711, 12.741], [1.877, 19.509, 12.741], [0.0, 18.208, 12.658], [0.0, 13.006, 12.658], [0.0, 7.804, 12.658], [0.0, 2.601, 12.658], [0.0, 23.411, 12.658], [1.877, 2.601, 10.829], [1.877, 23.411, 10.829], [1.877, 18.208, 10.829], [1.877, 13.006, 10.829], [1.877, 7.804, 10.829], [0.0, 16.908, 10.749], [0.0, 11.705, 10.749], [0.0, 6.503, 10.749], [0.0, 1.301, 10.749], [0.0, 22.11, 10.749], [1.877, 20.809, 10.829], [1.877, 15.607, 10.829], [1.877, 10.405, 10.829], [1.877, 5.202, 10.829], [1.877, 0.0, 10.829], [0.0, 5.202, 8.857], [0.0, 0.0, 8.857], [0.0, 20.809, 8.857], [0.0, 15.607, 8.857], [0.0, 10.405, 8.857], [1.877, 19.509, 8.951], [1.877, 14.306, 8.951], [1.877, 9.104, 8.951], [1.877, 3.902, 8.951], [1.877, 24.711, 8.951], [0.0, 23.411, 8.857], [0.0, 18.208, 8.857], [0.0, 13.006, 8.857], [0.0, 7.804, 8.857], [0.0, 2.601, 8.857], [0.0, 22.11, 7.0], [0.0, 16.908, 7.0], [0.0, 11.705, 7.0], [0.0, 6.503, 7.0], [0.0, 1.301, 7.0], [1.877, 0.0, 7.06], [1.877, 20.809, 7.06], [1.877, 15.607, 7.06], [1.877, 10.405, 7.06], [1.877, 5.202, 7.06], [1.877, 7.804, 7.06], [1.877, 2.601, 7.06], [1.877, 23.411, 7.06], [1.877, 18.208, 7.06], [1.877, 13.006, 7.06]]}, "structure_after_dft": {"cell_A": [[3.754, 0.0, 0.0], [-0.0, 26.012, 0.0], [0.0, 0.0, 29.454]], "symbols": ["Hf", "Se", "Se", "Hf", "Se", "Se", "Hf", "Se", "Se", "Hf", "Se", "Se", "Hf", "Se", "Se", "Hf", "Se", "Se", "Hf", "Se", "Se", "Hf", "Se", "Se", "Si", "Si", "Si", "Si", "Si", "Co", "Co", "Co", "Co", "Co", "Si", "Si", "Si", "Si", "Si", "Si", "Si", "Si", "Si", "Si", "Co", "Co", "Co", "Co", "Co", "Si", "Si", "Si", "Si", "Si", "Si", "Si", "Si", "Si", "Si", "Co", "Co", "Co", "Co", "Co", "Si", "Si", "Si", "Si", "Si", "Si", "Si", "Si", "Si", "Si", "Co", "Co", "Co", "Co", "Co", "Si", "Si", "Si", "Si", "Si", "Si", "Si", "Si", "Si", "Si", "Co", "Co", "Co", "Co", "Co", "Si", "Si", "Si", "Si", "Si", "Co", "Co", "Co", "Co", "Co", "Si", "Si", "Si", "Si", "Si", "Si", "Si", "Si", "Si", "Si"], "positions_A": [[2.544, 10.24, 20.712], [2.491, 12.322, 22.326], [4.404, 11.364, 19.177], [4.336, 13.47, 20.808], [4.491, 15.566, 22.395], [6.214, 14.53, 19.192], [2.606, 16.702, 20.862], [2.783, 18.838, 22.455], [4.542, 17.767, 19.316], [4.652, 19.906, 20.9], [4.883, 22.149, 22.337], [6.577, 20.952, 19.286], [3.023, 23.16, 20.754], [3.072, 25.326, 22.315], [4.99, 24.291, 19.141], [4.961, 26.443, 20.799], [4.912, 28.634, 22.302], [6.822, 27.469, 19.207], [3.072, 29.654, 20.716], [2.706, 31.93, 22.014], [4.933, 30.609, 19.019], [4.559, 32.956, 20.432], [4.427, 35.023, 22.128], [6.301, 34.19, 18.919], [0.026, 20.808, 16.411], [0.038, 15.659, 16.411], [0.046, 10.341, 16.392], [-0.066, 5.271, 16.417], [-0.041, -0.03, 16.387], [1.936, 9.053, 16.565], [1.811, 3.946, 16.586], [1.825, 24.68, 16.607], [1.894, 19.515, 16.491], [1.924, 14.326, 16.617], [0.033, 13.042, 16.375], [0.066, 7.726, 16.409], [-0.045, 2.648, 16.399], [-0.042, 23.367, 16.39], [-0.004, 18.188, 16.448], [1.877, 23.411, 14.624], [1.877, 18.208, 14.624], [1.877, 13.006, 14.624], [1.877, 7.804, 14.624], [1.877, 2.601, 14.624], [0.0, 11.705, 14.553], [0.0, 6.503, 14.553], [0.0, 1.301, 14.553], [0.0, 22.11, 14.553], [0.0, 16.908, 14.553], [1.877, 15.607, 14.624], [1.877, 10.405, 14.624], [1.877, 5.202, 14.624], [1.877, 0.0, 14.624], [1.877, 20.809, 14.624], [0.0, 0.0, 12.673], [0.0, 20.809, 12.673], [0.0, 15.607, 12.673], [0.0, 10.405, 12.673], [0.0, 5.202, 12.673], [1.877, 14.306, 12.728], [1.877, 9.104, 12.728], [1.877, 3.902, 12.728], [1.877, 24.711, 12.728], [1.877, 19.509, 12.728], [0.0, 18.208, 12.673], [0.0, 13.006, 12.673], [0.0, 7.804, 12.673], [0.0, 2.601, 12.673], [0.0, 23.411, 12.673], [1.877, 2.601, 10.824], [1.877, 23.411, 10.824], [1.877, 18.208, 10.824], [1.877, 13.006, 10.824], [1.877, 7.804, 10.824], [0.0, 16.908, 10.78], [0.0, 11.705, 10.78], [0.0, 6.503, 10.78], [0.0, 1.301, 10.78], [0.0, 22.11, 10.78], [1.877, 20.809, 10.824], [1.877, 15.607, 10.824], [1.877, 10.405, 10.824], [1.877, 5.202, 10.824], [1.877, 0.0, 10.824], [0.0, 5.202, 8.882], [0.0, 0.0, 8.882], [0.0, 20.809, 8.882], [0.0, 15.607, 8.882], [0.0, 10.405, 8.882], [1.877, 19.509, 8.945], [1.877, 14.306, 8.945], [1.877, 9.104, 8.945], [1.877, 3.902, 8.945], [1.877, 24.711, 8.945], [0.0, 23.411, 8.882], [0.0, 18.208, 8.882], [0.0, 13.006, 8.882], [0.0, 7.804, 8.882], [0.0, 2.601, 8.882], [0.0, 22.11, 7.002], [0.0, 16.908, 7.002], [0.0, 11.705, 7.002], [0.0, 6.503, 7.002], [0.0, 1.301, 7.002], [1.877, 0.0, 7.073], [1.877, 20.809, 7.073], [1.877, 15.607, 7.073], [1.877, 10.405, 7.073], [1.877, 5.202, 7.073], [1.877, 7.804, 7.073], [1.877, 2.601, 7.073], [1.877, 23.411, 7.073], [1.877, 18.208, 7.073], [1.877, 13.006, 7.073]]}}], "notes_on_the_results": {"known_limit": "For monolayer HfSe₂ on CoSi₂(110), the barriers depend on where in the sheet its HSE06 edges are lined up. If r²SCAN+rVV10's potential is read at the face that is away from the contact, in place of the innermost atoms, the electron barrier is about 0.17 eV lower, and the hole barrier as much higher, which is 15% of the sheet's gap. Which reading is the better is untested here, so that is an uncertainty, and not a correction. Both come from the same runs of our DFT code, and differ because the contact doesn't shift the potential evenly through the sheet.", "notes": ["some of the sheet's atoms lie about a bond's length from the contact's, so mixed states may lie in its gap"]}, "run_times": ["starting structure from the learned potential PET-MAD, 2 runs (99 to 114 atoms): 102 to 103 s each on 16 vCPUs (AMD EPYC).", "r²SCAN+rVV10 relaxation in our DFT code, 2 runs (99 to 114 atoms): 550 to 733 s each on 60 vCPUs (AMD EPYC, Intel Xeon).", "r²SCAN+rVV10 single point in our DFT code, 2 runs (99 to 114 atoms): 179 to 217 s each on 60 vCPUs (AMD EPYC, Intel Xeon).", "r²SCAN+rVV10 single points on the whole and its two parts in our DFT code, 2 runs (99 to 114 atoms): 296 to 431 s each on 60 vCPUs (AMD EPYC, Intel Xeon)."]}